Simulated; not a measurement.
{"formula": "Zr3Zn2", "space_group": "C2/m", "property": "orbital make-up of the electronic states", "method": {"name": "r²SCAN, with Löwdin's projections of the states", "program": "our DFT code", "known_error": "In our tests on 61 crystals, our DFT code and VASP agreed within 0.05 eV on a centre and 1 point on a share nine times in ten, but another choice of orbitals often changes a share by 10 to 60% of itself, and typically moves a centre by 0.1 eV, or by 0.3 for an early metal's d and 0.7 for a metal's p."}, "notes": ["Our DFT code projects the states on free atoms' orbitals, made orthogonal by Löwdin's method, and our own script averages over energy, so counts and shares are approximate.", "A shell's centre is the mean energy of the middle 80% of its filled states, over all its element's atoms, and its marks are the means around their 10% and 90% points. Its count includes its share of the bonds, so a formally empty shell has one too.", "In our tests against measurement (in arXiv:1505.05245 and arXiv:2007.11150), r²SCAN put the d states of Zn and Cd 1.6 to 3.2 eV too high.", "Energies are from the Fermi level, and states are counted down to −17 eV. A shell may have gaps between its marks, so its centre is a mean and needn't be a level. Weight in a distant band can pull a mark far out, and the centre too.", "Densities of states are of both spins, and are converged to about 5%, except beside narrow peaks and in dips. Those at the Fermi level are averaged over about 0.1 eV, so beside a steep edge they take in its tail.", "The rest of the states lies in shells that aren't named, such as most elements' outer s, or in no orbital, as between the atoms. Most metals' empty p shells aren't projected on, so their neighbours' counts and shares take in part of that weight."], "caution": "The crystal's structure or ground state is in some doubt; see the notes after the results.", "structure": {"cell": {"a": 14.211, "b": 4.722, "c": 5.865, "beta": 97.23}, "sites": [["Zr", "4i", 0.0201, 0, 0.2564], ["Zr", "4i", 0.2068, 0, 0.6415], ["Zr", "4i", 0.3947, 0, 0.0378], ["Zn", "4i", 0.2068, 0, 0.1349], ["Zn", "4i", 0.4087, 0, 0.5226]], "relaxed_in": "r²SCAN", "starting_structure": "a calculated one from the Alexandria database"}, "values": {"filled_shells": {"Zr 4d": {"electrons_per_atom": 3.4, "centre_eV": -1.55, "lower_mark_eV": -4.2, "upper_mark_eV": -0.3}, "Zn 3d": {"electrons_per_atom": 9.9, "centre_eV": -7.25, "lower_mark_eV": -7.4, "upper_mark_eV": -7.0}}, "states_at_the_fermi_level_per_eV_per_atom": 0.61, "mean_states_per_eV_per_atom_in_ranges_from_the_fermi_level": {"−1.5 to 0 eV": 0.88, "−0.3 to 0 eV": 0.76, "0 to 0.3 eV": 0.78, "0 to 1.5 eV": 0.82}, "shares_at_the_fermi_level_percent": {"Zr 4d": 80, "Zn 3d": 1, "the rest": 19}, "states_at_the_fermi_level_per_eV_per_atom_of_its_element": {"Zr 4d": 0.82, "Zn 3d": 0.013}}, "ground_state": {"method": "r²SCAN", "program": "our DFT code", "energy_above_hull_meV_per_atom": 54, "magnetic_order": "none"}, "notes_on_the_results": {"notes": ["Within 1.5 eV of the Fermi level the density of states, per eV and atom and averaged over about 0.1 eV, is highest (1.02) at −0.65 eV. Within 1.5 eV of the Fermi level it is lowest (0.55) at +0.55 eV.", "The remaining notes are on the crystal's structure and ground state.", "Another structure of this formula, one from Alexandria in space group P4/mmm, lies 40 meV per atom below the crystal."]}, "run_times": {"this_property": ["Our DFT code, r²SCAN single point with density of states (10 atoms, 384 k-points, 2,475-point k-mesh for the density of states): 1.8 min on 16 vCPUs (Intel Xeon)."]}}